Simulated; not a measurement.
{"formula": "ThB2O5", "space_group": "C2/c", "property": "electric field gradients and quadrupole couplings", "method": {"name": "r²SCAN", "program": "dft", "known_error": "In our tests on 74 crystals, 83 quadrupole couplings of various elements lay typically 10% from the measured ones, and within 25% four times in five, though small ones can be far off."}, "notes": ["The gradients are for atoms at rest. Vzz is the tensor's principal value of largest size. A coupling is the size of eQVzz/h, for the isotope's tabulated quadrupole moment Q (Stone, IAEA, INDC(NDS)-0833, 2021). A site's number counts its element's sites in the structure's order.", "Spin–orbit coupling is left out, which can move the gradients at and beside Th. In our tests it moved some heavy elements' by next to nothing, and Bi's in Bi₂Se₃ by over half.", "We haven't compared a gradient at Th with measurement, so the known error doesn't cover it.", "The remaining notes are on the crystal's structure and ground state.", "The gap in r²SCAN is typically 20 to 30% too narrow, by our tests."], "caution": "Some of these results are doubtful; see the notes after them.", "structure": {"cell": {"a": 11.586, "b": 6.956, "c": 10.301, "beta": 101.52}, "sites": [["Th", "8f", 0.1818, 0.2009, 0.3066], ["B", "8f", 0.0254, 0.2542, 0.5], ["B", "8f", 0.1341, 0.3031, 0.8581], ["O", "8f", 0.024, 0.1949, 0.1253], ["O", "8f", 0.0361, 0.325, 0.9108], ["O", "8f", 0.1459, 0.2529, 0.5309], ["O", "8f", 0.1827, 0.4615, 0.8108], ["O", "8f", 0.1858, 0.1316, 0.8405]], "relaxed_in": "r²SCAN", "starting_structure": "a calculated one from the Materials Project"}, "values": {"sites": {"Th": {"Vzz_1e21_V_per_m2": 23.8, "asymmetry": 0.46, "isotope": "229Th", "quadrupole_coupling_size_MHz": 1788, "highest_NQR_line_MHz": 517}, "B1": {"Vzz_1e21_V_per_m2": 2.59, "asymmetry": 0.16, "Vzz_axis": "at 85° to its shortest bond (to O)", "isotope": "11B", "quadrupole_coupling_size_MHz": 2.54, "highest_NQR_line_MHz": 1.28}, "B2": {"Vzz_1e21_V_per_m2": 2.57, "asymmetry": 0.16, "Vzz_axis": "at 86° to its shortest bond (to O)", "isotope": "11B", "quadrupole_coupling_size_MHz": 2.52, "highest_NQR_line_MHz": 1.27}, "O1": {"Vzz_1e21_V_per_m2": 4.6, "asymmetry": 0.89, "isotope": "17O", "quadrupole_coupling_size_MHz": 2.85, "highest_NQR_line_MHz": 0.766}, "O2": {"Vzz_1e21_V_per_m2": 10.0, "asymmetry": 0.15, "isotope": "17O", "quadrupole_coupling_size_MHz": 6.2, "highest_NQR_line_MHz": 1.85}, "O3": {"Vzz_1e21_V_per_m2": 4.69, "asymmetry": 0.83, "isotope": "17O", "quadrupole_coupling_size_MHz": 2.9, "highest_NQR_line_MHz": 0.79}, "O4": {"Vzz_1e21_V_per_m2": 4.66, "asymmetry": 0.73, "isotope": "17O", "quadrupole_coupling_size_MHz": 2.89, "highest_NQR_line_MHz": 0.798}, "O5": {"Vzz_1e21_V_per_m2": 4.59, "asymmetry": 0.9, "isotope": "17O", "quadrupole_coupling_size_MHz": 2.84, "highest_NQR_line_MHz": 0.764}}}, "ground_state": {"method": "r²SCAN", "program": "dft", "energy_above_hull_meV_per_atom": 8, "magnetic_order": "none"}, "notes_on_the_results": {"notes": ["By Löwdin's projections, B1's p orbital along the axis of Vzz holds 0.51 electrons, and the two across it 0.63 each on average; B2's p orbital along the axis of Vzz holds 0.51 electrons, and the two across it 0.63 each on average. These counts move charge from anions to cations, so they compare only between sites with like neighbours, and to about 0.03 electron. In our tests an imbalance of under 0.2 electron followed the gradient poorly.", "Where the asymmetry is near 1, Vzz's sign and axis say little."]}, "run_times": {"this_property": ["r²SCAN single point with electric field gradients (32 atoms, 108 k-points): 12 s on 16 vCPUs (AMD EPYC).", "r²SCAN single point (32 atoms, 108 k-points): 16 s on 16 vCPUs (AMD EPYC).", "Together these used 7.5 vCPU-minutes."]}}